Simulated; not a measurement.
{"formula": "Tm3CuSiS7", "space_group": "P6_3", "property": "refractive index and optical absorption", "method": {"name": "r²SCAN by independent particles, moved to HSE06's gap, without excitons, local fields, phonons or spin–orbit coupling", "program": "our DFT code", "known_error": "We have no test with 4f electrons held in the core, and in our tests on 54 other crystals with direct gaps over 1.2 eV, it missed the refractive index measured below the gap by 3% on average."}, "notes": ["The 4f electrons of Tm are held in the core, so every transition from or to them is missing, and the real crystal can absorb light below these onsets.", "The onsets share the error of HSE06's gap. In our tests on 80 compounds of Cu or Ag, HSE06 missed the measured gap by 0.35 eV on average, and was usually too narrow.", "Coordinates of k are in the reciprocal axes of the conventional cell.", "The remaining notes are on the crystal's structure and ground state.", "Tm is calculated as trivalent, with its 4f electrons held in the core, so their moment and levels are left out. Its PAW file is pslibrary's, regenerated with an added f projector that was set by agreement with VASP.", "Tm's empty 4f level may really lie below the conduction band, and narrow the gap.", "r²SCAN puts Cu's and Ag's filled d levels too high, so such a compound's gap is typically 0.6 to 1.1 eV too narrow, and can close."], "values": {"refractive_index_at_long_wavelengths": 2.57, "electronic_permittivity": 6.59, "refractive_index_at_589_nm": 2.71, "refractive_index_at_589_nm_by_polarisation": {"across c": 2.73, "along c": 2.65}, "birefringence_at_long_wavelengths": 0.059, "birefringence_at_589_nm": 0.077, "abbe_number": 15, "onset_of_direct_absorption_at_1_per_μm_eV": 3.41, "onset_above_band_gap_eV": 0.46, "onset_of_direct_absorption_at_10_per_μm_eV": 3.91, "direct_absorption_at_589_nm_per_μm": 0, "efficiency_of_an_ideal_solar_cell_0.5_μm_thick_by_direct_absorption_percent": 1.7}, "structure": {"cell": {"a": 9.715, "c": 5.71}, "sites": [["Tm", "6c", 0.1349, 0.3585, 0], ["Cu", "2a", 0, 0, 0.4341], ["Si", "2b", "1/3", "2/3", 0.5888], ["S", "2b", "1/3", "2/3", 0.2196], ["S", "6c", 0.1012, 0.2602, 0.4565], ["S", "6c", 0.1036, 0.5793, 0.7398]], "relaxed_in": "r²SCAN", "starting_structure": "a guess, made by putting other elements into another crystal's structure, and relaxing or resizing it with learned potentials"}, "ground_state": {"method": "r²SCAN", "program": "our DFT code", "energy_above_hull_meV_per_atom": 0, "magnetic_order_without_4f_moments": "none"}, "notes_on_the_results": {"notes": ["Every transition is moved up by 0.69 eV, which makes the least direct gap 3.20 eV, as in HSE06. The band gap in HSE06 is 2.94 eV, and without phonons nothing is absorbed between the two.", "The transition across r²SCAN's least direct gap, at a point near k = (0.33, 0.27, 0), is weak: its Kane energy 2|p|²/m is 0.03 eV, as a mean over polarisations (0.04 across c and 0.00 along c). The first transition at that point whose mean Kane energy is 1 eV or more lies 0.74 eV higher.", "Some polarisation reaches 1 per μm at 3.39 eV, and at 3.53 eV all of them do, a spread of 0.13 eV. By axis, it is first reached at 3.39 eV across c and 3.53 eV along c.", "Up to 10 eV, the mean ε₂, smoothed by 0.1 eV, has a peak of 10 at 6.9 eV.", "Sunlight (AM1.5G) offers 2.2 mA/cm² above the band gap of 2.94 eV, of which a film 500 nm thick on a mirror, with no reflection at its front, absorbs 0.7 by direct transitions. With only the radiative loss of a perfect absorber with that gap, a film's efficiency would be 1.7%."]}, "run_times": {"this_property": ["Our DFT code, HSE06 single point with band energies (24 atoms, 36 k-points, bands at 7 k-points): 8.8 min on 16 vCPUs (Intel Xeon).", "Our DFT code, r²SCAN single point with independent-particle optics (24 atoms, 45 k-points, 219 bands, k·p interpolation between the k-points): 3.0 min on 4 vCPUs (Intel Xeon).", "Our DFT code, r²SCAN single point with independent-particle optics (24 atoms, 45 k-points, 1 k-point for the optics, 73 empty bands): 98 s on 4 vCPUs (Intel Xeon).", "Together these used 2.7 vCPU-hours."]}}